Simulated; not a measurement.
{"formula": "Pb2CdO2Br2", "space_group": "C2/m", "property": "lattice thermal conductivity", "of": {"temperature_K": 600}, "method": {"name": "the phonons' Boltzmann equation with three-phonon, four-phonon and isotope scattering, and wave-like tunnelling between branches, on forces from r²SCAN+rVV10", "program": "The DFT code, phono3py 4.13 and FourPhonon 1.3, with our own scripts for the force constants", "known_error": "In our test of r²SCAN+rVV10 near 300 K on 14 crystals of layers or chains, and none of molecules, it was typically a factor of 1.4 from the measured value, and mostly too high."}, "notes": ["The crystal is taken as perfectly ordered, and any mixing of its elements on one kind of site, as in a solid solution, would usually lower the conductivity, and greatly if their masses differ widely.", "The conductivity is a mean over directions, for the perfect lattice as it is at 0 K, whether or not that survives to this temperature.", "The force constants were fitted to the forces in 206 randomly displaced supercells, with Born charges found by perturbation theory with r²SCAN.", "Across weak bonds the value is the least sure: in three layered crystals, other random supercells moved it by 11 to 24%, and the ratio of the best direction to the worst by up to 37%.", "The strongest bonds set the cubic forces' share, which says little of a loosely held atom.", "The carriers' medians are weighted by the heat that each mode carries, and that of the free path needn't be the product of the other two. These medians follow whichever modes still carry the heat, so more scattering can raise them.", "The carriers' speed along a direction is only its part that way, and the figures that name no direction are of the mean.", "Branches are counted from the lowest at each wavevector.", "The phonons' mesh has 1,710 wavevectors, and a listed mode's share of the heat is that of all its equivalent wavevectors together. The modes nearest Γ also stand for the longer waves that the mesh misses, so their shares, and those of the lowest frequencies, depend on the mesh. The four-phonon rates are sampled at random, so the lifetime and share of a mode that is scattered mostly that way can be far off.", "Tunnelling between branches is in the conductivity, and is left out of the shares of the heat and of the medians.", "Wavevectors q are in the reciprocal axes of the conventional cell.", "The vibrations are calculated without spin–orbit coupling, which can shift them with such heavy atoms.", "The remaining notes are on the crystal's structure and ground state.", "The gap in r²SCAN+rVV10 is typically 20 to 30% too narrow, by our tests.", "With spin–orbit coupling a gap in r²SCAN+rVV10 is usually too narrow, so it needn't be nearer the real one than the gap without."], "caution": "Some of these results are doubtful; see the notes after them.", "structure": {"cell": {"a": 12.37, "b": 3.88, "c": 7.968, "beta": 123.25}, "sites": [["Pb", "4i", 0.1864, 0, 0.7704], ["Cd", "2a", 0, 0, 0], ["O", "4i", 0.1935, 0, 0.0651], ["Br", "4i", 0.4292, 0, 0.6914]], "relaxed_in": "r²SCAN+rVV10", "starting_structure": "a calculated one, made by putting other elements into a structure from the Materials Project or the Crystallography Open Database and relaxing it with the learned potential PET-OMat"}, "values": {"conductivity_W_per_m_K": 1.1, "conductivity_by_axis_W_per_m_K": {"a": 1.2, "b": 1.5, "c": 0.78}, "principal_conductivities_W_per_m_K": [0.49, 1.2, 1.5], "isotopically_pure_conductivity_W_per_m_K": 1.1, "conductivity_in_100_nm_grains_W_per_m_K": 0.9, "conductivity_by_axis_within_one_100_nm_grain_W_per_m_K": {"a": 1.1, "b": 1.3, "c": 0.64}, "frequency_below_which_heat_is_carried_in_100_nm_grains_cm-1": {"50%": 39, "90%": 283}, "percent_of_heat_by_the_lowest_three_branches_in_100_nm_grains": 68, "lattice_thermal_diffusivity_mm2_per_s": 0.6, "isochoric_heat_capacity_MJ_per_m3_K": 1.77, "heat_carriers": {"median_free_path_nm": 9.5, "median_speed_km_per_s": 1.5, "median_lifetime_ps": 5.4, "percent_of_heat_capacity_that_carries_half_the_heat": 1.5}, "heat_carriers_along_the_best_direction": {"median_speed_km_per_s": 1.3, "median_lifetime_ps": 4.5, "percent_of_heat_capacity_that_carries_half_the_heat": 1.6}, "heat_carriers_along_the_worst_direction": {"median_speed_km_per_s": 1.1, "median_lifetime_ps": 14, "percent_of_heat_capacity_that_carries_half_the_heat": 0.19}, "frequency_below_which_heat_is_carried_cm-1": {"50%": 33, "90%": 124}, "percent_of_heat_by_frequency_cm-1": {"0 to 50": 70, "50 to 100": 16, "100 to 150": 4, "150 to 200": 0, "200 to 250": 0, "250 to 300": 2, "300 to 350": 3, "over 350": 4}, "percent_of_heat_by_branch": {"1": 24, "2": 21, "3": 29, "4": 3, "5": 3, "6": 1, "7 to 21": 20}, "modes_that_carry_the_most_heat": [{"branch": 3, "at": "q = (0, 1/19, 0)", "equivalent_wavevectors": 2, "frequency_cm-1": 14, "speed_km_per_s": 3.0, "lifetime_ps": 55, "percent_of_heat": 2.5}, {"branch": 1, "at": "q = (0, 1/19, 1/9)", "equivalent_wavevectors": 4, "frequency_cm-1": 9, "speed_km_per_s": 1.5, "lifetime_ps": 90, "percent_of_heat": 2.0}, {"branch": 3, "at": "q = (1/5, 0, −1/9)", "equivalent_wavevectors": 2, "frequency_cm-1": 19, "speed_km_per_s": 3.3, "lifetime_ps": 21, "percent_of_heat": 1.6}, {"branch": 3, "at": "q = (1/5, 1/19, −1/9)", "equivalent_wavevectors": 4, "frequency_cm-1": 23, "speed_km_per_s": 3.1, "lifetime_ps": 14, "percent_of_heat": 1.5}, {"branch": 3, "at": "q = (1/5, 0, 0)", "equivalent_wavevectors": 2, "frequency_cm-1": 18, "speed_km_per_s": 3.3, "lifetime_ps": 19, "percent_of_heat": 1.4}, {"branch": 3, "at": "q = (1/5, 1/19, 0)", "equivalent_wavevectors": 4, "frequency_cm-1": 23, "speed_km_per_s": 3.0, "lifetime_ps": 14, "percent_of_heat": 1.4}, {"branch": 3, "at": "q = (0, 0, 1/9)", "equivalent_wavevectors": 2, "frequency_cm-1": 13, "speed_km_per_s": 2.4, "lifetime_ps": 34, "percent_of_heat": 1.3}, {"branch": 2, "at": "q = (0, 1/19, 1/9)", "equivalent_wavevectors": 4, "frequency_cm-1": 11, "speed_km_per_s": 1.5, "lifetime_ps": 58, "percent_of_heat": 1.3}], "heat_capacity_weighted_anharmonic_linewidth_percent_of_frequency": 7.5, "that_linewidth_without_four_phonon_scattering_percent": 4.4, "cubic_forces_at_classical_thermal_displacements_percent_of_harmonic": 28, "four_phonon_percent_of_heat_carrying_phonons_scattering": 21, "tunnelling_percent_of_conductivity": 15}, "ground_state": {"method": "r²SCAN+rVV10", "program": "dft", "energy_above_hull_meV_per_atom": 0, "magnetic_order": "none"}, "notes_on_the_results": {"notes": ["The direction of the lowest principal value lies 6° from the normal to a and b.", "The conductivity would be 31% higher without four-phonon scattering, and 1% lower in the relaxation-time approximation.", "Our own correction for the longest sound waves, which phono3py's mesh samples poorly, gives 8% of the conductivity.", "The grains' walls are taken to scatter every phonon. The conductivity in grains includes 0.16 W/(m K) of tunnelling, which was calculated again with the walls' scattering added to the modes' widths. The values by axis within one grain include tunnelling.", "Tunnelling isn't calculated again for the mean values without four-phonon scattering and with one isotope of each element, but is held at 0.16 W/(m K).", "By the fitted force constants, the lowest optical mode at Γ is 55 cm⁻¹, moving the atoms mostly along b, with 41% of its kinetic energy on Cd, 37% on Pb and 22% on Br; and the lowest mode of the waves that double the cell, at q = (0, 0, 1/2), is 16 cm⁻¹, moving the atoms mostly along a, with 62% of its kinetic energy on Pb, 18% on Br and 16% on Cd. Under 40 cm⁻¹ the fit can be off by tens of cm⁻¹, and can hide a weak instability. A mode can be low because its atoms are heavy, so these shares needn't show which atom is held most loosely.", "At 600 K its phonons are strongly damped. Heat then also shifts their frequencies, which is left out, and can change the value by a third or more.", "A separate calculation of its harmonic spectrum, by frozen waves, found no imaginary mode at its own wavevectors."]}, "run_times": {"this_property": ["Drawing of randomly displaced supercells: 1 s on 4 vCPUs (Intel Xeon).", "r²SCAN+rVV10 single point, 158 runs: from 7 s (21 atoms, 2×2×2 k-mesh) to 45 s (28 atoms, 2×2×2 k-mesh) on 4 vCPUs, summing to 58 min.", "r²SCAN+rVV10 single point, 52 runs (35 atoms): from 5 s to 24 s (both of those: 2×2×2 k-mesh) on 16 vCPUs, summing to 7.8 min.", "r²SCAN DFPT permittivity and Born charges with their ground state (7 atoms, 108 k-points, further k-points of its own for the field's response): 11 s on 16 vCPUs (AMD EPYC).", "phono3py and FourPhonon, phonon Boltzmann transport with three-phonon scattering and randomly sampled four-phonon processes, after a fit of force constants to given forces (7 atoms, 1,710 three-phonon q-points): 7.2 min on 16 vCPUs (AMD EPYC).", "Together these used 7.9 vCPU-hours."]}}